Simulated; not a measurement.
{"formula": "Mg2CdSeS2", "space_group": "Cmc2_1", "property": "band gap", "method": {"name": "HSE06, without phonons or spin–orbit coupling, but for the values that name the coupling", "program": "dft", "known_error": "In our tests on 150 semiconductors to which it gave 1 to 4 eV, HSE06 missed the measured gap by 0.3 eV on average, and was up to about 1 eV too narrow in ionic ones."}, "notes": ["In our tests on 16 gaps under 4 eV, HSE06 with the coupling was 0.2 eV narrower than measured on average, and it can be 1 eV narrower in an ionic crystal."], "structure": {"cell": {"a": 12.381, "b": 7.111, "c": 6.644}, "sites": [["Mg", "8b", 0.1739, 0.16, 0], ["Cd", "4a", 0, 0.3204, 0.4832], ["Se", "4a", 0, 0.3204, 0.8823], ["S", "8b", 0.1734, 0.1606, 0.3685]], "relaxed_in": "r²SCAN+rVV10", "starting_structure": "a calculated one from the Alexandria database"}, "values": {"band_gap_eV": 3.44, "gap_type": "direct", "valence_top_at": "Γ", "conduction_bottom_at": "Γ", "least_direct_gap_eV": 3.44, "band_gap_with_spin_orbit_eV": 3.38}, "ground_state": {"method": "r²SCAN+rVV10", "program": "dft", "energy_above_hull_meV_per_atom": 59, "band_gap_eV": 2.93, "magnetic_order": "none"}, "notes_on_the_results": {"notes": ["The gap with spin–orbit coupling is HSE06's, less the 0.06 eV that the coupling takes from the gap in r²SCAN on this structure."]}, "run_times": {"this_property": ["HSE06 single point with band energies (12 atoms, 36 k-points, bands at 1 k-point): 37 s on 16 vCPUs (AMD EPYC).", "r²SCAN single point, 2 runs (12 atoms): 5 s (36 k-points) and 11 s (128 k-points) on 4 vCPUs (AMD EPYC).", "r²SCAN single point with band energies (12 atoms, 36 k-points, bands at 63 k-points): 17 s on 16 vCPUs (Intel Xeon).", "r²SCAN single point with band energies (12 atoms, 36 k-points, bands at 4 k-points): 6 s on 4 vCPUs (AMD EPYC).", "r²SCAN+SOC single point with band energies (12 atoms, 36 k-points, with a search for the band edges): 5.3 min on 16 vCPUs (AMD EPYC).", "Together these used 1.7 vCPU-hours.", "Of these, the runs added for a study of the band edges with spin–orbit coupling used 91 vCPU-minutes."]}}